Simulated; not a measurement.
{"formula": "IrAu3Zn4", "space_group": "P4/mmm", "property": "relaxed structure and formation energy", "method": {"name": "r²SCAN", "program": "dft", "known_error": "On alloys and other crystals with few anions or none in our tests, it missed measured formation enthalpies by 0.05 eV per atom and volumes by 1.5% on average. Its competing phases and elements may have used any of our builds. Put on one zero, their energies agreed within 0.13 meV per atom in nine of ten, but about one magnetic run in fifty ended in another state."}, "notes": ["A learned potential took the relaxation's first steps, and DFT finished it. No distortion of lower symmetry was looked for, except any that an order of spins or orbitals brings, so the crystal may be unstable against one.", "The values with spin–orbit coupling rest on a further run, with no atom moved. All the others leave it out.", "The hull is built from a list of measured and predicted phases of these elements, in the same method. Most of those were relaxed by a learned potential and then loosely by DFT, which in a few left the potential's cell as it was.", "In our tests the cohesive energies of 22 transition metals missed by 0.4 eV per atom on average, and a compound carries its elements' errors in proportion.", "The states at the Fermi level are averaged over about 0.1 eV.", "A label such as Au1 counts that element's sites, in the structure's order.", "The formation energy is relative to fcc Ir, fcc Au and hcp Zn.", "Our list of phases has no other structure of this formula, so none was compared."], "values": {"formation_energy_eV_per_atom": -0.227, "energy_above_hull_meV_per_atom": 14, "cohesive_energy_eV_per_atom": 3.14, "band_gap_eV": 0.0, "states_at_fermi_level_per_eV_per_atom": 0.24, "unenhanced_sommerfeld_coefficient_mJ_per_K2_per_mol_of_atoms": 0.56, "density_g_per_cm3": 14.41, "volume_Å3_per_atom": 15.05, "magnetic_order": "none", "formation_energy_with_spin_orbit_eV_per_atom": -0.228, "band_gap_with_spin_orbit_eV": 0.0, "states_at_fermi_level_with_spin_orbit_per_eV_per_atom": 0.24, "dimensions_of_bonding": 3, "is_polar": false, "nearest_neighbours_Å": {"Ir–Zn": 2.6, "Au–Zn": 2.72}, "neighbours": {"Ir": "8 Zn at 2.60 Å, 2 Au at 3.05 Å and 4 Ir at 3.09 Å", "Au1": "8 Zn at 2.72 Å and 4 Au at 3.09 Å", "Au2": "8 Zn at 2.73 Å, 1 Ir at 3.05 Å and 4 Au at 3.09 Å", "Zn1": "4 Ir at 2.60 Å, 4 Au at 2.73 Å and 5 Zn (1 at 2.83 and 4 at 3.09 Å)", "Zn2": "8 Au (4 at 2.72 and 4 at 2.73 Å) and 4 Zn at 3.09 Å"}, "lowest_mixture_of_other_formulas": [{"formula": "Ir2AuZn4", "space_group": "Cmmm", "share_of_atoms": 0.438, "formation_energy_eV_per_atom": -0.275, "structure_is_by_analogy": true}, {"formula": "AuZn", "space_group": "P2_13", "share_of_atoms": 0.312, "formation_energy_eV_per_atom": -0.232, "structure_is_by_analogy": true}, {"formula": "Au5Zn3", "space_group": "Ibam", "share_of_atoms": 0.25, "formation_energy_eV_per_atom": -0.192, "structure_is_from": "the Materials Project"}], "energy_above_that_mixture_meV_per_atom": 14}, "structure": {"cell": {"a": 3.089, "c": 12.617}, "sites": [["Ir", "1a", 0, 0, 0], ["Au", "1b", 0, 0, 0.5], ["Au", "2g", 0, 0, 0.2415], ["Zn", "2h", 0.5, 0.5, 0.1121], ["Zn", "2h", 0.5, 0.5, 0.3712]], "relaxed_in": "r²SCAN", "before_relaxation": {"source": "a calculated one from the Alexandria database", "space_group": "P4/mmm", "cell": {"a": 3.054, "c": 13.437}, "sites": [["Ir", "1a", 0, 0, 0], ["Au", "1b", 0, 0, 0.5], ["Au", "2g", 0, 0, 0.2418], ["Zn", "2h", 0.5, 0.5, 0.1103], ["Zn", "2h", 0.5, 0.5, 0.3703]]}}, "notes_on_the_results": {"notes": ["The AuZn in the mixture lies 10 meV per atom below a measured form, which is in space group Pm-3m (COD 1510322).", "No lower state came from starting with parallel or opposed spins."]}, "run_times": {"relaxation_and_ground_state": ["The learned potential PET-MAD, first guess at the structure, which DFT may not use (8 atoms): 12 s on 4 vCPUs (Intel Xeon).", "r²SCAN single point, 9 runs: from 7 s (8 atoms, 256 k-points, light settings) to 23 s (16 atoms, 128 k-points, spin-polarised, light settings) on 4 vCPUs (AMD EPYC), summing to 2.2 min.", "r²SCAN single point (16 atoms, 128 k-points, spin-polarised, light settings): 14 s on 16 vCPUs (AMD EPYC).", "r²SCAN relaxation (8 atoms, 288 k-points, 6 steps): 18 s on 4 vCPUs (AMD EPYC).", "r²SCAN single point with band energies (8 atoms, 392 k-points, bands at 198 k-points): 21 s on 4 vCPUs (AMD EPYC).", "r²SCAN single point with density of states (8 atoms, 200 k-points, 1,600-point k-mesh for the density of states): 18 s on 4 vCPUs (AMD EPYC).", "r²SCAN+SOC single point with density of states (8 atoms, 200 k-points, 1,600-point k-mesh for the density of states): 20 s on 16 vCPUs (AMD EPYC).", "Together these used 22 vCPU-minutes."]}}